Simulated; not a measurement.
{"formula": "Hf6RuSn2", "space_group": "P-62m", "property": "plasma frequency and Fermi velocity", "method": {"name": "r²SCAN", "program": "The DFT code and BoltzTraP2 26.3.1", "known_error": "In our tests on 28 metals, its plasma frequencies missed the measured ones by 13% in the median and were mostly too high, most of all in the magnets Fe and FeSn, at 1.7 and 2.6 times the measured."}, "notes": ["BoltzTraP2 interpolated the bands from 100 irreducible k-points. The sums over the Fermi surface are at 300 K, without spin–orbit coupling. The plasma frequency is Drude's, unscreened. All electrons are taken to have one mean free path λ, which isn't calculated. Correlations that make electrons heavier are left out."], "values": {"plasma_frequency_eV": 3.73, "rms_fermi_velocity_1e5_m_per_s": 3.71, "resistivity_times_mean_free_path_1e-16_ohm_m2": 14.9, "lowest_plasma_frequency_eV": 1.87, "highest_plasma_frequency_eV": 5.89, "resistivity_times_mean_free_path_along_best_axis_1e-16_ohm_m2": 6.64, "resistivity_times_mean_free_path_along_worst_axis_1e-16_ohm_m2": 39.4}, "structure": {"cell": {"a": 8.029, "c": 3.398}, "sites": [["Hf", "3f", 0.3917, 0, 0], ["Hf", "3g", 0.7486, 0, 0.5], ["Ru", "1a", 0, 0, 0], ["Sn", "2d", "1/3", "2/3", 0.5]], "relaxed_in": "r²SCAN", "starting_structure": "a calculated one from the Open Quantum Materials Database"}, "ground_state": {"method": "r²SCAN", "program": "dft", "energy_above_hull_meV_per_atom": 20, "magnetic_order": "none"}, "notes_on_the_results": {"notes": ["The plasma frequency is 1.87 eV in the ab plane and 5.89 along c, with a root mean square of 3.73. On their own k-mesh, these sums have 0.81 states per eV and atom at the Fermi level.", "The resistivity times λ is 39.4 × 10⁻¹⁶ Ω m² in the ab plane and 6.64 along c, with a harmonic mean of 14.9."]}, "run_times": {"this_property": ["r²SCAN single point with band energies, 2 runs (9 atoms, 300 k-points): 69 s (bands at 56 k-points) and 74 s (bands at 100 k-points) on 4 vCPUs (Intel Xeon).", "r²SCAN single point with band energies (9 atoms, 300 k-points, bands at 320 k-points): 47 s on 16 vCPUs (Intel Xeon).", "BoltzTraP2, band interpolation and Boltzmann transport, 2 runs (9 atoms, 10 bands): 4 s (56 irreducible k-points) and 4 s (100 irreducible k-points) on 4 vCPUs (AMD EPYC).", "Together these used 23 vCPU-minutes."]}}